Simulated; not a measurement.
{"film": "amorphous InGaZnO₄ (cooled at 270 K/ps)", "defect": "one added H", "method": "Plane-wave PAW DFT in VASP 6.6.1, with the potentials In_d, Ga_d_GW, Zn, O and H, at 450 eV, in a periodic amorphous cell of about 72 metal atoms, made self-consistent at the one k-point (¼, ¼, ¼). Each run begins with a rough one in PBEsol, which in a charged cell gives a BRMIX warning, as it starts from neutral atoms. Every run is a single point at a structure that r²SCAN relaxed in our DFT code, in a cell that a learned potential had quenched. A defect's structure is a minimum from a search about one site. It needn't be the lowest there, nor its charge the stable one. The cell has one defect for about 100 O, and a uniform background cancels any charge. Its O are matched to the perfect film's by the least movement, which also names any vacant site, and a distance from the defect is from the nearest of that site and its H. The O K edge is the absorption of X-rays by one O's 1s electron, in the dipole approximation, as the mean of three polarisations. The cell is made self-consistent, without spin, with a whole 1s electron or half of one taken from that O and from the cell, in the meta-GGA r²SCAN or LAK. With that density held, the empty levels are found at four special k-points. A line's energy is its level, plus the cost in total energy of the whole hole in the same functional, plus one constant for each method, which puts crystalline ZnO's highest peak at 537.6 eV, the median of seven published spectra, which span 1.1 eV. Lines are Gaussians, 1 eV wide at half height, and there are no vibrations or excitations of a second electron. Everything is for 528 to 548 eV. The edge is where the cross-section first reaches 0.25 Mb, the mean energy is weighted by it, and a peak is a maximum that stands out by 3% of the highest. An initial-state shift is the depth of r²SCAN's 1s level with no hole, less the mean in the perfect cell. For that, the levels of the half of the atoms that lie furthest from the defect are aligned with the perfect cell's. The O is the hydroxyl's, or at a vacancy the one within 4 Å whose level the vacancy changes most, up or down. It's compared with the O at the same site of the perfect film. A film's spectrum would be the mean over all its O. The initial-state shifts aren't corrected for the charged defect's periodic images or background. In, Ga and Zn count as bonded to O within 2.65, 2.35 and 2.5 Å, and to H within 2.45, 2.2 and 2.25, and H to O within 1.3.", "film's_making": "The film is modelled by 8 cubic, periodic and stoichiometric cells of 168 atoms, with no surface and no hydrogen of their own. A learned potential cooled each from a melt, at 270 K/ps from 1,900 to 700 K, at no pressure. r²SCAN relaxed the cells to zero pressure, though a cube keeps a shear stress of about 1 GPa, and aged them: it put a vacancy (neutral, and +2) or a proton at each O, or a hydride beside each metal atom, relaxed, undid that and relaxed again, and kept any form that was over 0.04 eV lower with no O–O or metal–metal bond. A wider search can still find lower ones. A sputtered or ALD film isn't made so, and its structure may differ.", "known_errors": "At three sites in r²SCAN with a whole hole, a 3×3×3 mesh in place of the four k-points changed the cross-section by 1% on average, and moved the edge and peaks by at most 0.1 eV, though a faint peak can come or go. No larger cell was tried, and no second code has repeated a spectrum.", "lab_check": "Six measured peaks of crystalline β-Ga₂O₃, In₂O₃ and Mg(OH)₂ were compared with our nearest ones. On the scale that we had fixed beforehand, from the highest peaks of ZnO and MgO, r²SCAN's with a whole hole were 1.0 eV off on average, or 30% of the peaks' spacing, which misses our bar of 15%. That matched different peaks of MgO, so after seeing the spectra we set the scale here on ZnO alone. On it the miss is 0.5 eV (15%) with a whole hole in either functional, which is no fresh test. Half a hole does as well on the oxides, but gives no separate first peak in the hydroxide. The heights weren't checked, and we found no measured spectrum of a film like these or of a defect.", "series": "O K edges: added H atoms in amorphous InGaZnO₄ (cooled at 270 K/ps)", "cell": {"name": "cell 2, site 107, from a later search", "atoms_with_no_defect": "In24 Ga24 Zn24 O96", "side_Å": 13.05, "film's_density_g/cm³": 5.75}, "charge": "+1", "hydrogen_is": "a hydroxyl", "atoms_within_4_Å_of_the_defect_or_described_below,_by_their_numbers_in_this_cell,_xyz_in_Å": "H 168: 0.00 0.00 0.00; O 119: 0.45 0.07 0.87; O 95: 0.22 -0.49 -1.67; Zn 60: 2.20 -0.69 0.09; Zn 71: -0.85 0.06 2.37; O 154: -1.81 1.64 -1.04; Ga 35: 1.66 1.74 1.22; O 77: 2.39 1.26 -0.53; Ga 43: 0.69 -2.27 -1.79; In 6: -1.74 -0.16 -2.41; In 22: 1.15 1.41 -2.39; O 102: -2.54 0.60 1.65; O 74: 0.17 2.89 1.23; Ga 24: -0.89 3.10 -0.37; O 165: -0.50 -3.22 -0.75; Ga 36: -3.21 1.02 -0.05; O 90: 2.38 -2.27 -0.93; O 107: 1.75 0.76 2.88; O 78: 0.29 3.22 -1.74; O 101: -3.52 -0.43 -1.14; O 106: -1.34 -1.70 3.12; O 115: 3.61 -0.91 1.31", "O": "atom 119", "is": "a hydroxyl's O", "neighbours_(and_how_many_O_each_metal_has)": "Zn at 1.97 Å (4 O), Zn at 2.06 Å (4 O), Ga at 2.10 Å (5 O); H at 0.984 Å", "from_the_defect_Å": 0.98, "in_the_perfect_film": "Zn at 1.84 Å (3 O), Ga at 1.89 Å (5 O), Zn at 1.92 Å (4 O)", "moved_from_there_Å": 0.19, "initial-state_shift_in_r²SCAN_eV": 0.87, "of_which_the_change_from_the_perfect_film_eV": 1.54, "absorption_in_the_perfect_film": {"cross-section_in_Mb_at_every_0.5_eV_from_528_eV": {"r²SCAN, whole hole": "0.00 0.00 0.00 0.00 0.01 0.03 0.08 0.18 0.35 0.58 0.75 0.86 0.97 0.97 0.91 0.74 0.55 0.51 0.50 0.47 0.46 0.49 0.52 0.53 0.50 0.51 0.55 0.58 0.60 0.57 0.60 0.60 0.52 0.52 0.58 0.60 0.56 0.50 0.46 0.45 0.43", "r²SCAN, half a hole": "0.00 0.00 0.00 0.01 0.03 0.07 0.12 0.19 0.30 0.46 0.63 0.84 0.94 1.01 1.09 0.91 0.73 0.66 0.61 0.58 0.57 0.58 0.59 0.57 0.54 0.57 0.65 0.68 0.64 0.68 0.73 0.64 0.58 0.64 0.69 0.70 0.66 0.59 0.57 0.55 0.51", "LAK, whole hole": "0.00 0.00 0.00 0.00 0.01 0.04 0.11 0.24 0.42 0.62 0.75 0.86 0.95 0.93 0.82 0.63 0.51 0.49 0.47 0.45 0.45 0.47 0.51 0.51 0.48 0.49 0.52 0.57 0.59 0.57 0.60 0.57 0.50 0.53 0.59 0.58 0.53 0.47 0.43 0.43 0.42"}, "peaks_in_eV_(and_Mb)": {"r²SCAN, whole hole": "534.2 (0.98), 539.3 (0.53), 543.2 (0.62), 545.3 (0.60)", "r²SCAN, half a hole": "534.9 (1.09), 541.4 (0.69), 542.9 (0.74), 545.3 (0.71)", "LAK, whole hole": "534.1 (0.96), 539.3 (0.51), 543.1 (0.60), 545.1 (0.59)"}, "edge_eV": {"r²SCAN, whole hole": 531.73, "r²SCAN, half a hole": 531.79, "LAK, whole hole": 531.54}, "mean_energy_eV": {"r²SCAN, whole hole": 539.23, "r²SCAN, half a hole": 539.47, "LAK, whole hole": 539.15}}, "absorption_with_the_defect": {"cross-section_in_Mb_at_every_0.5_eV_from_528_eV": {"r²SCAN, whole hole": "0.00 0.00 0.00 0.00 0.00 0.00 0.00 0.00 0.01 0.02 0.07 0.15 0.29 0.48 0.69 0.91 1.18 1.32 1.26 1.04 0.88 0.94 1.04 1.00 0.94 0.90 0.82 0.66 0.50 0.44 0.42 0.38 0.35 0.34 0.34 0.34 0.32 0.33 0.38 0.43 0.46", "r²SCAN, half a hole": "0.00 0.00 0.00 0.00 0.00 0.00 0.00 0.01 0.02 0.05 0.10 0.16 0.25 0.36 0.50 0.69 0.83 1.00 1.08 0.97 0.85 0.84 0.92 1.09 1.23 1.27 1.23 1.06 0.89 0.80 0.65 0.51 0.46 0.45 0.43 0.40 0.39 0.41 0.46 0.50 0.49", "LAK, whole hole": "0.00 0.00 0.00 0.00 0.00 0.00 0.00 0.00 0.00 0.02 0.07 0.16 0.29 0.49 0.71 0.95 1.25 1.35 1.21 1.00 0.88 0.93 1.00 0.93 0.84 0.80 0.77 0.65 0.50 0.43 0.41 0.38 0.36 0.35 0.35 0.33 0.31 0.33 0.39 0.43 0.45"}, "peaks_in_eV_(and_Mb)": {"r²SCAN, whole hole": "536.6 (1.32), 539.1 (1.05)", "r²SCAN, half a hole": "536.9 (1.08), 540.5 (1.27)", "LAK, whole hole": "536.4 (1.36), 539.0 (1.00)"}, "edge_eV": {"r²SCAN, whole hole": 533.88, "r²SCAN, half a hole": 534.0, "LAK, whole hole": 533.87}, "mean_energy_eV": {"r²SCAN, whole hole": 539.55, "r²SCAN, half a hole": 540.23, "LAK, whole hole": 539.52}}, "change_from_the_perfect_film_eV": {"edge": {"r²SCAN, whole hole": 2.15, "r²SCAN, half a hole": 2.21, "LAK, whole hole": 2.33}, "mean energy": {"r²SCAN, whole hole": 0.32, "r²SCAN, half a hole": 0.76, "LAK, whole hole": 0.37}}, "run_times": ["r²SCAN ground state, with core levels and field gradients, in VASP, 2 runs (168 to 169 atoms): 667 to 799 s each on 16 vCPUs (AMD EPYC).", "r²SCAN single point with a core hole, and its absorption at that density, in VASP, 2 runs (168 to 169 atoms): 1,444 to 2,291 s each on 16 vCPUs (AMD EPYC, Intel Xeon).", "r²SCAN single point with half a core hole, and its absorption at that density, in VASP, 2 runs (168 to 169 atoms): 1,930 to 2,716 s each on 16 vCPUs (AMD EPYC, Intel Xeon).", "LAK single point with a core hole, and its absorption at that density, in VASP, 2 runs (168 to 169 atoms): 2,521 to 3,232 s each on 16 vCPUs (AMD EPYC, Intel Xeon).", "LAK ground state, with core levels and field gradients, in VASP, 2 runs (168 to 169 atoms): 727 to 852 s each on 16 vCPUs (Intel Xeon)."]}